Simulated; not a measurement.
{"material": "amorphous Ge₄₇In₁₉Se₃₄", "nominal_atomic_percent": {"Ge": 47.0, "In": 19.0, "Se": 34.0}, "how_its_cells_were_made": "A learned potential (a NEP) cooled 6 melts of about 100 atoms (starting temperature 1200 K) at 0.7 K/ps, under 0.3 GPa, and another, PET-MAD, annealed them. VASP, in r²SCAN+rVV10 without spin, then relaxed each glass's atoms and volume at 0 K. The melts were cooled under a load, which was chosen to bring six trial glasses near their measured densities. So fast a quench leaves more disorder than a real glass has, and the composition may really crystallise or unmix.", "cells": 6, "density": {"method": "The volume that VASP's r²SCAN+rVV10 gave after the learned potential's quench.", "known_error": "It was about 4% under the measured density in 32 chalcogenide glasses and films.", "g_per_cm3": 5.36}, "thermal_conductivity": {"method": "Calculated by the harmonic theory of Allen and Feldman, in r²SCAN+rVV10 without spin, by our plane-wave PAW DFT code. That relaxed each cell's atoms again at its volume, to 0.003 eV/Å, and found its force constants by perturbation theory, at 300 eV and Γ. They were interpolated to 4×4×4 wavevectors, with the long-ranged forces of the Born charges. Those forces are left out in cells 2, 5 and 6, and the levels there are smeared by 0.05 eV. A mode's diffusivity sums its couplings to the others by the heat flux, and we gave that sum's delta function a Gaussian's standard deviation of 0.4 to 0.47 meV, which is four spacings of the lower half of the modes. The modes have Bose–Einstein statistics, and the structure is frozen at every temperature. Anharmonicity, the long free paths of sound waves, any electrons' heat and a film's interfaces are left out.", "known_error": "It usually reads low, and it failed its check on changes. For about 35 chalcogenide glasses and films at room temperature, it gave a median of about 0.75 of the measured value, and 0.6 to 1.15 for eight in ten. Most bulk selenides read about 0.7, as did Ge₂Sb₂Te₅, the best-measured film, while one laboratory's films and two Te-rich glasses mostly read high. It followed the changes among bulk Ge–Ga–Se glasses, but among like tellurides it did worse than assuming none. Other temperatures are unchecked, and many such glasses soften or crystallise below 600 K.", "numerical_tests": "In tests on about ten chalcogenide cells, another k-point moved the value at 300 K by up to 4%, and the recommended 500 eV by about 1% at most. Leaving out the Born charges' forces lowered it by 2 to 6%. VASP's force constants, with our own sum, gave 7% more in one cell. Twice the atoms moved GeSe₂'s by −1 ± 3%.", "cautions": ["Some of these results are doubtful; see the notes after them."], "at_300_k_w_per_m_k": 0.238, "its_standard_error_over_the_cells": 0.005, "by_cell_at_300_k_w_per_m_k": {"1": 0.241, "2": 0.224, "3": 0.228, "4": 0.239, "5": 0.237, "6": 0.261}, "thermal_diffusivity_at_300_k_mm2_per_s": 0.155, "by_temperature_w_per_m_k": {"100 K": 0.207, "150 K": 0.225, "200 K": 0.232, "250 K": 0.236, "300 K": 0.238, "400 K": 0.24, "500 K": 0.241, "600 K": 0.242}, "notes_on_the_results": {"cautions": ["In cells 1 and 6, some interpolated modes away from Γ are imaginary, and are left out.", "Cell 2: Its response to a field was very uneven, or off by over 10% by the program's estimate, so it was run again without the field."]}}, "minimum_thermal_conductivity": {"method": "Cahill and Pohl's formula, for comparison, with the speeds of sound from Voigt's averages of VASP's r²SCAN+rVV10 elastic constants. For those a learned potential proposed how the ions follow a strain.", "known_error": "It reads high. For about 35 chalcogenides, the value at 300 K was a median 1.3 times the measured one, and 1.1 to 2.1 for eight in ten. Such cells' Young's moduli average about 14% under the measured ones, so the speeds are probably a little low.", "longitudinal_and_transverse_speeds_km_per_s": [3.41, 1.86], "at_300_k_w_per_m_k": 0.44, "at_high_temperature_w_per_m_k": 0.46}, "thermodynamics": {"method": "Our harmonic sums over the same r²SCAN+rVV10 modes of our DFT code, at constant volume.", "known_error": "They weren't checked against measurements. They leave out anharmonicity, expansion, the glass transition and the configurational entropy.", "heat_capacity_j_per_g_k": {"100 K": 0.212, "150 K": 0.252, "200 K": 0.271, "250 K": 0.281, "300 K": 0.287, "400 K": 0.293, "500 K": 0.296, "600 K": 0.298}, "vibrational_entropy_at_300_k_j_per_k_and_mole_of_atoms": 40.0, "zero_point_energy_mev_per_atom": 26.3}, "vibrations": {"method": "Our sums over the same harmonic r²SCAN+rVV10 modes and Allen–Feldman diffusivities of our DFT code, with the cells pooled. A participation ratio is 1 where all atoms share a mode's energy equally.", "known_error": "They weren't checked against measurements. In four cells of various glasses, VASP's wavenumbers agreed within about 5 cm⁻¹ (root mean square). So small a cell describes the lowest band poorly, and overstates a localised mode's participation ratio.", "columns": ["per cent of the modes", "their mean diffusivity in mm²/s", "per cent of the conductivity at 300 K", "their mean participation ratio at Γ", "per cent of the infrared intensity at Γ, by the Born charges of cells 1, 3 and 4"], "by_wavenumber_per_cm": {"0 to 20": [0.7, 1.178, 5.9, 0.18, 0.2], "20 to 40": [6.0, 0.347, 14.0, 0.29, 2.9], "40 to 60": [10.9, 0.256, 18.8, 0.4, 3.9], "60 to 80": [11.8, 0.226, 17.9, 0.51, 5.1], "80 to 100": [10.3, 0.183, 12.6, 0.46, 6.5], "100 to 120": [7.1, 0.149, 7.0, 0.35, 8.0], "120 to 140": [5.8, 0.152, 5.8, 0.33, 7.6], "140 to 160": [6.6, 0.121, 5.2, 0.29, 11.4], "160 to 180": [6.6, 0.1, 4.2, 0.29, 11.8], "180 to 200": [6.7, 0.076, 3.2, 0.28, 12.8], "200 to 220": [6.3, 0.055, 2.2, 0.23, 9.9], "220 to 240": [6.7, 0.038, 1.5, 0.2, 7.9], "240 to 260": [6.5, 0.025, 1.0, 0.17, 6.8], "260 to 280": [5.2, 0.019, 0.6, 0.12, 3.8], "280 to 300": [2.4, 0.009, 0.1, 0.07, 1.0], "300 to 320": [0.4, 0.001, 0.0, 0.03, 0.3]}}, "dielectric_response": {"method": "Perturbation theory in r²SCAN+rVV10 by our DFT code, on one shifted k-point, with the ions' part from the harmonic modes at Γ. One soft mode can dominate that part in a cell, so these are medians over cells 1, 3 and 4.", "known_error": "These weren't checked against measurements, and defect levels in a quenched cell's gap can inflate them. In 99 chalcogenide cells the electronic constant was a median 6% above that of a method in VASP, and the static one 9%. In cells 1, 3 and 4, the program warned that the k-points may be too few for this response.", "electronic_dielectric_constant": 20.8, "static_dielectric_constant": 33.8, "mean_born_charges_e": {"Ge": 0.64, "In": 2.89, "Se": -2.5}}, "run_times": ["r²SCAN+rVV10 relaxation, perturbation theory with a field and Allen–Feldman sums in our DFT code, 4 runs (97 to 103 atoms): 768 to 1,132 s each on 16 vCPUs (AMD EPYC).", "r²SCAN+rVV10 relaxation, perturbation theory and Allen–Feldman sums in our DFT code, 3 runs (97 to 103 atoms): 768 to 929 s each on 16 vCPUs (AMD EPYC)."]}